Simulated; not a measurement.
{"formula": "IrTe6Cl3", "space_group": "R-3c", "property": "orbital make-up of the electronic states", "method": {"name": "r²SCAN+rVV10, with Löwdin's projections of the states", "program": "our DFT code", "known_error": "In our tests on 61 crystals, our DFT code and VASP agreed within 0.05 eV on a centre and 1 point on a share nine times in ten, but another choice of orbitals often changes a share by 10 to 60% of itself, and typically moves a centre by 0.1 eV, or by 0.3 for an early metal's d and 0.7 for a metal's p."}, "notes": ["Our DFT code projects the states on free atoms' orbitals, made orthogonal by Löwdin's method, and our own script averages over energy, so counts and shares are approximate.", "A shell's centre is the mean energy of the middle 80% of its filled states, over all its element's atoms, and its marks are the means around their 10% and 90% points. Its count includes its share of the bonds, so a formally empty shell has one too.", "Energies are from the valence-band top, and states are counted down to −12 eV, or −17 for Te 5s, Te 5p and Cl 3p. A shell may have gaps between its marks, so its centre is a mean and needn't be a level. Weight in a distant band can pull a mark far out, and the centre too.", "The shares of the highest filled and the lowest empty state are means over any states that are degenerate with them. Those within 0.3 eV can differ, since a flatter band nearby can outweigh that state.", "The rest of the states lies in shells that aren't named, such as most elements' outer s, or in no orbital, as between the atoms. Most metals' empty p shells aren't projected on, so their neighbours' counts and shares take in part of that weight.", "These states are calculated without spin–orbit coupling, which would split Ir 5d and Te 5p.", "The remaining notes are on the crystal's structure and ground state.", "In our tests on compounds of Rh, Ir, Pd, Pt or Au with oxygen or a halogen, the gap in r²SCAN+rVV10 was typically 30 to 50% narrower than HSE06's, which may itself be too wide.", "With spin–orbit coupling a gap in r²SCAN+rVV10 is usually too narrow, so it needn't be nearer the real one than the gap without."], "caution": "The crystal's structure or ground state is in some doubt; see the notes after the results.", "structure": {"cell": {"a": 14.407, "c": 9.726}, "sites": [["Ir", "6a", 0, 0, 0.25], ["Te", "36f", 0.0785, 0.1762, 0.0949], ["Cl", "18e", 0.7312, 0, 0.25]], "relaxed_in": "r²SCAN+rVV10", "starting_structure": "a calculated one from the Materials Project"}, "values": {"filled_shells": {"Ir 5d": {"electrons_per_atom": 8.0, "centre_eV": -2.59, "lower_mark_eV": -4.8, "upper_mark_eV": -0.8}, "Te 5s": {"electrons_per_atom": 1.9, "centre_eV": -11.09, "lower_mark_eV": -13.3, "upper_mark_eV": -5.9}, "Te 5p": {"electrons_per_atom": 3.8, "centre_eV": -3.12, "lower_mark_eV": null, "upper_mark_eV": -0.7}, "Cl 3p": {"electrons_per_atom": 5.5, "centre_eV": -2.63, "lower_mark_eV": -4.7, "upper_mark_eV": -1.2}}, "shares_within_0.3_eV_of_the_valence_band_top_percent": {"Te 5p": 88, "Cl 3p": 5, "Ir 5d": 3, "Te 5s": 2, "the rest": 2}, "shares_within_0.3_eV_of_the_conduction_band_bottom_percent": {"Te 5p": 73, "Cl 3p": 13, "Te 5s": 4, "Ir 5d": 4, "the rest": 6}, "shares_of_the_highest_filled_state_percent": {"Te 5p": 94, "Cl 3p": 2, "Te 5s": 1, "the rest": 2}, "shares_of_the_lowest_empty_state_percent": {"Te 5p": 75, "Cl 3p": 13, "Te 5s": 5, "Ir 5d": 1, "the rest": 6}}, "ground_state": {"method": "r²SCAN+rVV10", "program": "our DFT code", "energy_above_hull_meV_per_atom": 0, "magnetic_order": "none"}, "notes_on_the_results": {"notes": ["Part of Te 5p lies far down, among the s bands, which pull its lower mark down to −6.5 eV, so that isn't given as a value.", "The remaining notes are on the crystal's structure and ground state.", "The ground state's band edges weren't searched for again with spin–orbit coupling, so its gap with that may be too wide."]}, "run_times": {"this_property": ["Our DFT code, r²SCAN+rVV10 single point with density of states (20 atoms, 4×4×4 k-mesh, 8×8×8 k-mesh for the density of states): 52 s on 16 vCPUs (AMD EPYC)."]}}